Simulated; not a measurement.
{"material": "amorphous Sn₆₅Zn₃₅ oxide", "family": "amorphous oxide semiconductors", "design": {"base": "Zn", "second": "Sn", "second_percent": 65, "third": null, "third_percent": 0, "fourth": null, "fourth_percent": 0}, "nominal_atomic_percent": {"O": 62.26, "Sn": 24.53, "Zn": 13.21}, "method": "The learned potential PET-MAD-S 1.6 cooled 6 melts of about 98 atoms (starting temperature 3200 to 4000 K) at 72 to 210 K/ps, with its pressure corrected to DFT's, to 45% of their starting temperature, and then to 300 K in a few ps. r²SCAN+rVV10 then relaxed each glass's atoms and volume at 0 K. Springs kept the hot anions from pairing. So fast a quench leaves more disorder than a real glass has, and the composition may really crystallise or unmix. VASP then calculated the cells in r²SCAN+rVV10 at one k-point, without spin. A cell counts as relaxed if no force is over 0.15 eV/Å. A learned potential proposes how the ions follow a strain or a field, and directions in which it slides are pinned. That can leave one cell's modulus a fifth too high. The moduli are Voigt's averages, an upper bound. Neighbours are counted within 1.32 times the cation's usual distance to its three nearest anions, and their means are over the cations. The mean bond length averages each kind of bond's median. The formation energy is from the elements' crystals and molecules, whose runs had their own cutoff and k-meshes, with no correction. The electrons' responses are plain r²SCAN's. ε∞ is from our DFT code, by perturbation theory on a 3×3×3 mesh, with the cells as VASP had relaxed them. The ions' part of κ is VASP's, with Born charges from a finite field at one k-point. The spectrum is VASP's, of independent electrons on a 3×3×3 mesh, with the empty bands raised by HSE06's shift. Tauc's line is fitted where α is 30,000 to 200,000 per cm, and no gap is given where it ends well below the cells' lowest transitions. The index is at 633 nm, from our DFT code's ε∞, with that spectrum's dispersion.", "check_against_measurements": {"summary": "Against measurements on dense films and bulk glasses of oxides and oxynitrides, this method's mean error, and its root-mean-square error in a change, were: density 1% low and 5% (45 cases); Young's modulus 18% low and 21% (29 cases); index 1% high and 3% (34 cases); dielectric constant κ 3% low and 37% (76 cases); Tauc gap 13% low and 23% (31 cases, and 1 with no value). Over amorphous materials of all sorts, they were 1% high and 2% for 50 bond lengths, and 1% high and 13% for 53 coordination numbers. No formation energy or thermal conductivity was compared. Those cases had ε∞ from VASP's finite field at one k-point, so the index and κ with our DFT code's ε∞ haven't been compared with measurements.", "properties": {"density": {"bar": "met", "least_change_taken_as_resolved": "12%"}, "Young's modulus": {"bar": "missed, with an error in a change of 21% (23% among films), against a bar of 11% and 64% for predicting no change", "least_change_taken_as_resolved": "26%"}, "refractive index": {"bar": "missed, with an error in a change of 4.1% among films, against a bar of 3.5% and 19% for predicting no change", "least_change_taken_as_resolved": "7%"}, "dielectric constant κ": {"bar": "missed, with an error in a change of 37% (45% among films), against a bar of 15% and 90% for predicting no change", "least_change_taken_as_resolved": "57%"}, "mean bond length": {"bar": "missed, with an error in a change of 2.7% among films, against a bar of 2% and 22% for predicting no change", "least_change_taken_as_resolved": "4%"}, "mean coordination number": {"bar": "missed, with an error in a change of 13% (15% among films), against a bar of 10% and 69% for predicting no change", "least_change_taken_as_resolved": "17%"}}}, "density_g_per_cm3": {"mean": 6.379, "standard_error": 0.035, "cells": 6}, "youngs_modulus_gpa": {"mean": 118.647, "standard_error": 3.898, "cells": 6}, "refractive_index": {"mean": 2.148, "standard_error": 0.016, "cells": 4}, "static_dielectric_constant": {"mean": 14.633, "standard_error": 0.635, "cells": 4}, "tauc_gap_ev": {"mean": 2.135, "standard_error": 0.063, "cells": 4}, "mean_coordination": {"mean": 5.408, "standard_error": 0.044, "cells": 6}, "mean_bond_length_angstrom": {"mean": 2.048, "standard_error": 0.004, "cells": 6}, "formation_energy_ev_per_atom": {"mean": -1.706, "standard_error": 0.006, "cells": 6}, "reuss_lower_bound_on_youngs_modulus_gpa": 105.83, "neighbours": {"O": {"Sn": {"number": 2.288, "median_distance_angstrom": 2.061}, "Zn": {"number": 0.989, "median_distance_angstrom": 2.016}}, "Sn": {"O": {"number": 5.807, "median_distance_angstrom": 2.061}}, "Zn": {"O": {"number": 4.667, "median_distance_angstrom": 2.016}}}, "spectrum": {"note": "Near and below the gap it includes the defect states that so fast a quench leaves.", "photon_energy_ev": [1.1, 1.6, 2.1, 2.6, 3.1, 3.6, 4.1, 4.6, 5.1], "epsilon_2": [0.0, 0.0, 0.045, 0.158, 0.383, 0.758, 0.993, 1.237, 1.442]}, "notes_on_the_results": {"remarks": ["1 of the 6 melts showed Bragg peaks at first, and ended amorphous only when cooled again, faster.", "HSE06's highest filled and lowest empty levels at Γ, which may be a defect's, lie 1.99, 2.04, 2.03, 2.18 eV apart in the cells. It puts the six levels on each side of the gap 1.17 eV further apart, on average, than r²SCAN does.", "Tauc's line is fitted to the cells' mean r²SCAN spectrum of independent electrons, raised by that much, where α is 30,000 to 200,000 cm⁻¹. α first reaches 10,000 cm⁻¹ at 2.65 eV and 100,000 cm⁻¹ at 4.25 eV.", "The cells' own indices are 2.169, 2.181, 2.117, 2.126, and those cells' mean density is 6.410 g/cm³."]}, "run_times": ["r²SCAN response to a field in our DFT code, 4 runs (98 to 101 atoms): 26 to 29 s each on one H100."]}